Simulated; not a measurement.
{"material": "amorphous In₁₈Ag₁₄Te₆₈", "nominal_atomic_percent": {"Ag": 14.0, "In": 18.0, "Te": 68.0}, "how_its_cells_were_made": "The learned potential PET-MAD-S 1.6 cooled 6 melts of about 100 atoms (starting temperature 1000 K) at 7.6 to 8.2 K/ps, under 1 GPa and with its pressure corrected to DFT's, to 45% of their starting temperature, and then to 300 K in a few ps. VASP, in r²SCAN+rVV10 without spin, then relaxed each glass's atoms and volume at 0 K. The melts were cooled under a load, which was chosen to bring six trial glasses near their measured densities. So fast a quench leaves more disorder than a real glass has, and the composition may really crystallise or unmix.", "cell": "Number 5 of 6. One cell's values scatter about the glass's.", "atoms_in_the_cell": {"Ag": 14, "In": 18, "Te": 68}, "structure": {"method": "A learned potential's quench, last relaxed in r²SCAN+rVV10 by our DFT code.", "cubic_cell_side_angstrom": 14.749, "positions_angstrom": {"Ag": [[12.71, 0.26, 4.46], [10.04, 6.0, 6.65], [1.45, 13.16, 2.42], [13.78, 6.55, 3.38], [8.26, 7.77, 13.27], [1.27, 5.37, 1.51], [12.94, 14.64, 1.51], [11.46, 12.21, 1.11], [11.87, 4.42, 2.16], [2.12, 5.25, 13.5], [8.87, 10.88, 7.24], [1.11, 1.38, 11.03], [5.54, 10.07, 4.41], [0.52, 13.59, 5.27]], "In": [[1.92, 6.48, 8.98], [6.73, 12.96, 11.51], [10.04, 1.36, 14.23], [3.72, 3.03, 7.11], [5.55, 5.79, 1.36], [11.69, 5.94, 12.57], [13.04, 4.23, 8.96], [8.59, 3.83, 10.45], [0.79, 11.18, 8.52], [12.69, 13.59, 8.83], [5.58, 12.59, 7.7], [2.65, 8.56, 1.88], [5.95, 6.17, 8.44], [7.9, 14.46, 0.34], [5.01, 12.03, 0.43], [13.52, 11.31, 11.95], [0.05, 8.47, 14.01], [8.63, 8.38, 2.76]], "Te": [[0.33, 13.21, 10.49], [13.01, 10.94, 7.38], [3.93, 13.32, 11.08], [2.36, 11.75, 6.26], [10.96, 12.03, 10.98], [4.99, 0.97, 9.9], [2.11, 0.85, 3.9], [12.0, 1.59, 10.03], [5.03, 3.74, 14.27], [10.94, 14.09, 6.56], [8.33, 8.49, 10.52], [11.65, 3.69, 6.41], [7.99, 13.1, 9.0], [14.06, 11.13, 14.68], [11.94, 14.08, 13.64], [13.43, 2.03, 12.49], [1.66, 9.08, 5.54], [14.59, 2.47, 3.73], [10.57, 5.75, 9.85], [9.97, 5.91, 3.54], [5.18, 0.05, 1.32], [10.92, 8.64, 13.34], [6.71, 3.43, 8.33], [14.61, 5.07, 5.5], [2.81, 7.95, 13.87], [2.09, 9.18, 10.11], [0.18, 9.13, 3.25], [10.78, 1.68, 2.73], [11.72, 7.87, 5.22], [6.7, 1.01, 12.44], [14.2, 0.71, 7.08], [1.3, 13.65, 14.36], [3.06, 4.7, 10.87], [3.38, 6.09, 3.09], [3.66, 6.02, 6.82], [4.74, 9.92, 8.47], [10.82, 9.89, 9.11], [2.85, 11.49, 13.43], [10.13, 4.29, 14.32], [7.87, 7.77, 7.14], [13.62, 6.31, 0.62], [5.29, 14.49, 4.14], [0.99, 2.58, 8.55], [3.66, 11.09, 2.69], [13.56, 12.59, 3.3], [10.12, 10.11, 4.73], [14.14, 8.58, 11.18], [14.12, 6.71, 7.84], [5.22, 6.45, 11.16], [9.87, 1.76, 7.44], [7.69, 5.01, 12.87], [14.19, 4.73, 11.79], [6.5, 7.59, 4.69], [2.95, 0.91, 13.04], [9.31, 1.25, 11.29], [7.18, 3.68, 4.9], [7.56, 11.76, 13.95], [9.06, 12.88, 2.48], [6.01, 9.94, 10.94], [10.97, 9.42, 1.29], [7.83, 4.24, 2.26], [6.63, 8.3, 0.66], [13.76, 2.56, 1.08], [6.99, 12.19, 5.31], [8.72, 0.39, 4.1], [3.69, 14.72, 7.49], [2.42, 2.96, 0.34], [4.6, 2.75, 4.22]]}}, "density": {"method": "The volume that VASP's r²SCAN+rVV10 gave after the learned potential's quench.", "known_error": "It was about 4% under the measured density in 32 chalcogenide glasses and films.", "g_per_cm3": 6.34}, "thermal_conductivity": {"method": "Calculated by the harmonic theory of Allen and Feldman, in r²SCAN+rVV10 without spin, by our plane-wave PAW DFT code. That relaxed the cell's atoms again at its volume, to 0.003 eV/Å, and found its force constants by perturbation theory, at 420 eV and Γ. They were interpolated to 4×4×4 wavevectors. The long-ranged forces of the Born charges are left out in this cell, where the filled and empty levels at that k-point, which may be a defect's, lie within 0.5 eV, and the levels there are smeared by 0.05 eV. A mode's diffusivity sums its couplings to the others by the heat flux, and we gave that sum's delta function a Gaussian's standard deviation of 0.28 meV, which is four spacings of the lower half of the modes. The modes have Bose–Einstein statistics, and the structure is frozen at every temperature. Anharmonicity, the long free paths of sound waves, any electrons' heat and a film's interfaces are left out.", "known_error": "It usually reads low, and it failed its check on changes. For about 35 chalcogenide glasses and films at room temperature, it gave a median of about 0.75 of the measured value, and 0.6 to 1.15 for eight in ten. Most bulk selenides read about 0.7, as did Ge₂Sb₂Te₅, the best-measured film, while one laboratory's films and two Te-rich glasses mostly read high. It followed the changes among bulk Ge–Ga–Se glasses, but among like tellurides it did worse than assuming none. Other temperatures are unchecked, and many such glasses soften or crystallise below 600 K.", "at_300_k_w_per_m_k": 0.153, "along_x_y_and_z_at_300_k_w_per_m_k": [0.148, 0.15, 0.16], "by_temperature_w_per_m_k": {"100 K": 0.144, "150 K": 0.149, "200 K": 0.151, "250 K": 0.152, "300 K": 0.153, "400 K": 0.153, "500 K": 0.153, "600 K": 0.154}}, "run_times": ["r²SCAN+rVV10 relaxation, perturbation theory and Allen–Feldman sums in our DFT code (100 atoms): 3,980 s on 16 vCPUs (AMD EPYC)."]}